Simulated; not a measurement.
{"formula": "Ca3Cu2O4I2", "space_group": "I4/mmm", "property": "refractive index and optical absorption", "method": {"name": "r²SCAN+rVV10 by independent particles, moved to HSE06's gap, without excitons, local fields, phonons or spin–orbit coupling", "program": "dft", "known_error": "We have no test on magnets, and in our tests on 54 other crystals with direct gaps over 1.2 eV, it missed the refractive index measured below the gap by 3% on average."}, "notes": ["The onsets share the error of HSE06's gap. In our tests on nine magnetic oxides of copper, HSE06's gap was always wider than the measured one, by 1.4 eV on average.", "The remaining notes are on the crystal's structure and ground state.", "Without a U, the gap in r²SCAN+rVV10 of a compound with moments on an open d shell can be several times too narrow.", "r²SCAN+rVV10 can choose the wrong magnetic order, or give one to a crystal that really has none."], "caution": "Some of these results are doubtful; see the notes after them.", "values": {"refractive_index_at_long_wavelengths": 2.29, "electronic_permittivity": 5.27, "refractive_index_at_589_nm": 2.62, "refractive_index_at_589_nm_by_polarisation": {"across c": 2.84, "along c": 2.11}, "birefringence_at_long_wavelengths": 0.384, "birefringence_at_589_nm": 0.727, "abbe_number": null, "onset_of_direct_absorption_at_1_per_μm_eV": 2.6, "onset_above_band_gap_eV": 0.42, "onset_of_direct_absorption_at_10_per_μm_eV": 2.67, "direct_absorption_at_589_nm_per_μm": 0, "efficiency_of_an_ideal_solar_cell_0.5_μm_thick_by_direct_absorption_percent": 11.1}, "structure": {"cell": {"a": 3.875, "c": 25.627}, "sites": [["Ca", "2a", 0, 0, 0], ["Ca", "4e", 0, 0, 0.1202], ["Cu", "4e", 0, 0, 0.4394], ["O", "8g", 0, 0.5, 0.0615], ["I", "4e", 0, 0, 0.3135]], "relaxed_in": "r²SCAN+rVV10", "starting_structure": "a calculated one, made by putting other elements into a structure from the Materials Project or the Crystallography Open Database and relaxing it with the learned potential PET-OMat"}, "ground_state": {"method": "r²SCAN+rVV10", "program": "dft", "energy_above_hull_meV_per_atom": 0, "magnetic_order": "antiferromagnetic"}, "notes_on_the_results": {"notes": ["Every transition is moved up by 1.45 eV, which makes the least direct gap 2.19 eV, as in HSE06. That is also its band gap, to within 0.02 eV.", "The transition across r²SCAN+rVV10's least direct gap is forbidden or nearly so: its Kane energy 2|p|²/m is under 0.01 eV. No transition at that point up to 3.0 eV higher has a mean Kane energy of 1 eV.", "Direct absorption that is under 1 per μm, but can still matter in a thick piece, begins at the least direct gap of 2.19 eV.", "The polarisations' onsets lie close together: their spread, from where one reaches 1 per μm to where all do, is 0.02 eV.", "Up to 9 eV, the mean ε₂, smoothed by 0.1 eV, has peaks of 11 at 2.8 eV, 0.85 at 4.8 eV, 2.5 at 5.9 eV and 4.8 at 6.9 eV.", "The mean index rises by 0.7208 from 656 to 486 nm, for an Abbe number of 2.2, which doesn't count, since the crystal absorbs at or near those wavelengths.", "Sunlight (AM1.5G) offers 11.0 mA/cm² above the band gap of 2.18 eV, of which a film 500 nm thick on a mirror, with no reflection at its front, absorbs 6.5. With only the radiative loss of a perfect absorber with that gap, a film's efficiency would be 11.1%. That is as uncertain as the absorption near the edge.", "The shift exceeds the gap that it corrects, so the strength of the absorption near the edge is uncertain. Where that absorption is strong, the index is uncertain too, even at long wavelengths. In a magnet one shift for all transitions is crude, and those within an ion's own shell, which colour many such crystals, are missing. Local fields would lower the index and the absorption most for light polarised perpendicular to its layers. In our tests on four layered semiconductors, that index less the one within the layers was 0.2 to 0.6 too high, so a large birefringence may be half the real one, and a small one many times too small or of the wrong sign. If p, d or f levels of I form a band edge, spin–orbit coupling mixes them, which can brighten a weak or forbidden transition, though not one that parity forbids."]}, "run_times": {"this_property": ["HSE06 single point with band energies (22 atoms, 36 k-points, bands at 6 k-points, spin-polarised): 99 s on 16 vCPUs (AMD EPYC).", "r²SCAN+rVV10 single point with independent-particle optics (22 atoms, 100 k-points, 233 bands, k·p interpolation between the k-points, spin-polarised): 2.9 min on 16 vCPUs (Intel Xeon).", "r²SCAN+rVV10 single point with independent-particle optics (22 atoms, 100 k-points, 1 k-point for the optics, 60 empty bands, spin-polarised): 43 s on 16 vCPUs (AMD EPYC).", "Together these used 84 vCPU-minutes."]}}